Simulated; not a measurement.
{"formula": "CaMgSiO4", "space_group": "Pnma", "property": "the elastic constants, and the bulk, shear and Young's moduli, in a hybrid", "method": {"name": "small strains in a hybrid, starting from the crystal as relaxed in HSEsol", "program": "dft", "run_in": "HSEsol", "as_run": ["The DFT code strained the relaxed crystal in HSEsol. Its stresses are corrected for a coarse k-mesh by runs of r²SCAN."], "in_general": "The crystal is strained slightly along each independent direction, in the hybrid that relaxed it and its own magnetic order. Each cell's atoms are relaxed on a coarse k-mesh, and r²SCAN's change of stress on a fine one corrects for that, except in a magnetic or correlated insulator, or where a strain nearly closes r²SCAN's gap. The moduli are Hill's means at 0 K. The DFT code relaxes the crystal and each strained cell's atoms, and gives the stresses. Our own scripts combine them and fit the constants."}, "notes": ["The DFT code strained the relaxed crystal in HSEsol. Its stresses are corrected for a coarse k-mesh by runs of r²SCAN."], "structure": {"cell": {"a": 11.027, "b": 6.315, "c": 4.785}, "sites": [["Ca", "4c", 0.224, 0.25, 0.4793], ["Mg", "4a", 0, 0, 0], ["Si", "4c", 0.4194, 0.25, 0.9119], ["O", "4c", 0.052, 0.25, 0.7467], ["O", "4c", 0.4228, 0.25, 0.2487], ["O", "8d", 0.1469, 0.5443, 0.2728]], "relaxed_in": "HSEsol", "starting_structure": "a measured one from the Crystallography Open Database"}, "values": {"bulk_modulus_in_GPa": 114, "shear_modulus_in_GPa": 61, "Young's_modulus_in_GPa": 155}, "notes_on_the_results": {"notes": ["Elastic constants in GPa (atoms relaxed under strains of about 1%, x along a and y in the plane of a and b): C₁₁ = 162, C₁₂ = 81.4, C₁₃ = 64.0, C₂₂ = 194, C₂₃ = 76.1, C₃₃ = 238, C₄₄ = 65.7, C₅₅ = 65.2, C₆₆ = 53.3.", "A polycrystal, by Hill's mean: bulk modulus 114 GPa, shear modulus 60.7 GPa, Young's modulus 155 GPa, Poisson's ratio 0.27.", "Held at HSEsol's lattice and not its own, and with its atoms relaxed, r²SCAN gives a bulk modulus of 121 GPa and a shear modulus of 60.8 GPa."]}, "run_times": {"this_calculation": ["r²SCAN relaxation in a fixed cell for the elastic constants, 7 runs (28 atoms, 60 k-points): from 10 s to 23 s (both of those: 4 steps) on 16 vCPUs, summing to 1.7 min.", "HSEsol relaxation in a fixed cell for the elastic constants, 6 runs (28 atoms, 18 k-points): from 99 s (3 steps) to 3.3 min (4 steps) on 16 vCPUs, summing to 15 min.", "r²SCAN single point for the elastic constants, 6 runs (28 atoms, 18 k-points): 8 to 10 s each on 4 vCPUs (AMD EPYC), summing to 54 s.", "r²SCAN single point for the elastic constants, 6 runs (28 atoms, 60 k-points): 5 to 8 s each on 16 vCPUs (AMD EPYC), summing to 36 s.", "Together these used 4.8 vCPU-hours."]}}